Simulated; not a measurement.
{"formula": "Sc11Pd4Au9", "space_group": "Cmmm", "property": "orbital make-up of the electronic states", "method": {"name": "r²SCAN, with Löwdin's projections of the states", "program": "our DFT code", "known_error": "In our tests on 61 crystals, our DFT code and VASP agreed within 0.05 eV on a centre and 1 point on a share nine times in ten, but another choice of orbitals often changes a share by 10 to 60% of itself, and typically moves a centre by 0.1 eV, or by 0.3 for an early metal's d and 0.7 for a metal's p."}, "notes": ["Our DFT code projects the states on free atoms' orbitals, made orthogonal by Löwdin's method, and our own script averages over energy, so counts and shares are approximate.", "A shell's centre is the mean energy of the middle 80% of its filled states, over all its element's atoms, and its marks are the means around their 10% and 90% points. Its count includes its share of the bonds, so a formally empty shell has one too.", "Energies are from the Fermi level, and states are counted down to −12 eV, or −17 for Sc 3d. A shell may have gaps between its marks, so its centre is a mean and needn't be a level. Weight in a distant band can pull a mark far out, and the centre too.", "Densities of states are of both spins, and are converged to about 5%, except beside narrow peaks and in dips. Those at the Fermi level are averaged over about 0.1 eV, so beside a steep edge they take in its tail.", "The rest of the states lies in shells that aren't named, such as most elements' outer s, or in no orbital, as between the atoms. Most metals' empty p shells aren't projected on, so their neighbours' counts and shares take in part of that weight.", "The d shell of Sc is wide enough to take in part of the neighbours' states, so its weight in the filled states and at the Fermi level can be too high.", "These states are calculated without spin–orbit coupling, which would split Au 5d."], "structure": {"cell": {"a": 13.601, "b": 20.026, "c": 3.308}, "sites": [["Sc", "2a", 0, 0, 0], ["Sc", "4g", 0.2616, 0, 0], ["Sc", "4i", 0, 0.1736, 0], ["Sc", "4i", 0, 0.3675, 0], ["Sc", "8p", 0.2398, 0.1724, 0], ["Pd", "8q", 0.1552, 0.4078, 0.5], ["Au", "2c", 0.5, 0, 0.5], ["Au", "8q", 0.1092, 0.2656, 0.5], ["Au", "8q", 0.1249, 0.0811, 0.5]], "relaxed_in": "r²SCAN", "starting_structure": "a calculated one from the Alexandria database"}, "values": {"filled_shells": {"Sc 3d": {"electrons_per_atom": 1.8, "centre_eV": -2.4, "lower_mark_eV": -5.7, "upper_mark_eV": -0.2}, "Pd 4d": {"electrons_per_atom": 9.3, "centre_eV": -3.74, "lower_mark_eV": -5.2, "upper_mark_eV": -2.7}, "Au 5d": {"electrons_per_atom": 9.6, "centre_eV": -5.08, "lower_mark_eV": -5.9, "upper_mark_eV": -3.6}}, "states_at_the_fermi_level_per_eV_per_atom": 0.61, "mean_states_per_eV_per_atom_in_ranges_from_the_fermi_level": {"−1.5 to 0 eV": 0.48, "−0.3 to 0 eV": 0.58, "0 to 0.3 eV": 0.7, "0 to 1.5 eV": 0.92}, "shares_at_the_fermi_level_percent": {"Sc 3d": 62, "Au 5d": 5, "Pd 4d": 3, "the rest": 30}, "states_at_the_fermi_level_per_eV_per_atom_of_its_element": {"Sc 3d": 0.84, "Pd 4d": 0.095, "Au 5d": 0.089}}, "ground_state": {"method": "r²SCAN", "program": "our DFT code", "energy_above_hull_meV_per_atom": 23, "magnetic_order": "none"}, "notes_on_the_results": {"notes": ["Within 1.5 eV of the Fermi level the density of states, per eV and atom and averaged over about 0.1 eV, is highest (1.31) at +0.75 eV. Within 1.5 eV of the Fermi level it is lowest (0.30) at the lower end of that range."]}, "run_times": {"this_property": ["Our DFT code, r²SCAN single point with density of states (24 atoms, 176 k-points, 720-point k-mesh for the density of states): 3.7 min on 16 vCPUs (Intel Xeon)."]}}